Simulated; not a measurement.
{"formula": "Y2TeS2", "space_group": "P-3m1", "property": "relaxed structure and formation energy", "method": {"name": "r²SCAN+rVV10", "program": "dft"}, "notes": ["A learned potential took the relaxation's first steps, and DFT finished it. No distortion of lower symmetry was looked for, except any that an order of spins or orbitals brings, so the crystal may be unstable against one.", "The values with spin–orbit coupling rest on a further run, with no atom moved. All the others leave it out.", "The hull is built from a list of measured and predicted phases of these elements, in the same method. Most of those were relaxed by a learned potential and then loosely by DFT, which in a few left the potential's cell as it was.", "In our tests the cohesive energies of 22 transition metals missed by 0.4 eV per atom on average, and a compound carries its elements' errors in proportion.", "The formation energy is relative to hcp Y (ferromagnetic in r²SCAN+rVV10, unlike the real metal; the moments lower that metal by about 40 meV per Y atom), trigonal Te and orthorhombic S₈.", "The gap in r²SCAN+rVV10 is typically 20 to 30% too narrow, by our tests."], "structure": {"cell": {"a": 4.461, "c": 7.632}, "sites": [["Y", "2d", "1/3", "2/3", 0.2679], ["Te", "1a", 0, 0, 0], ["S", "2d", "1/3", "2/3", 0.6344]], "relaxed_in": "r²SCAN+rVV10", "before_relaxation": {"source": "a calculated one from the Open Quantum Materials Database", "space_group": "P-3m1", "cell": {"a": 4.493, "c": 7.635}, "sites": [["Y", "2d", "1/3", "2/3", 0.2687], ["Te", "1a", 0, 0, 0], ["S", "2d", "1/3", "2/3", 0.6356]]}}, "values": {"formation_energy_eV_per_atom": -2.163, "energy_above_hull_meV_per_atom": 17, "cohesive_energy_eV_per_atom": 5.63, "band_gap_eV": 1.89, "gap_is_direct": false, "least_direct_gap_eV": 2.35, "density_g_per_cm3": 4.66, "volume_Å3_per_atom": 26.31, "magnetic_order": "none", "formation_energy_with_spin_orbit_eV_per_atom": -2.16, "band_gap_with_spin_orbit_eV": 1.8, "least_direct_gap_with_spin_orbit_eV": 2.26, "dimensions_of_bonding": 3, "is_polar": false, "nearest_neighbours_Å": {"Y–S": 2.68, "Y–Te": 3.29}, "neighbours": {"Y": "4 S (3 at 2.68 and 1 at 2.80 Å) and 3 Te at 3.29 Å", "Te": "6 Y at 3.29 Å", "S": "4 Y (3 at 2.68 and 1 at 2.80 Å)"}, "lowest_mixture_of_other_formulas": [{"formula": "Y2S3", "space_group": "Pnma", "share_of_atoms": 0.667, "formation_energy_eV_per_atom": -2.427, "structure_is_from": "the Materials Project"}, {"formula": "Y2Te3", "space_group": "Fddd", "share_of_atoms": 0.333, "formation_energy_eV_per_atom": -1.685, "structure_is_from": "the Materials Project"}], "energy_above_that_mixture_meV_per_atom": 17}, "notes_on_the_results": {"notes": ["Through its 3 Te and 4 S, Y shares edges with 12 Y, and corners with 3 Y.", "The Y₂S₃ in the mixture lies 10 meV per atom below a measured form, which is in space group P2_1/m (COD 4030479).", "Another structure of this formula, one from the Materials Project in space group Immm, lies 2 meV per atom below the crystal, which counts as a tie, and its volume is about 14% larger.", "The relaxed crystal is itself among the listed phases, one built by analogy with a form of Nd₂TeS₂.", "No moments survive from a start with parallel spins.", "The band gap is indirect, from Γ to K. The least direct gap lies at Γ."], "on_the_method": {"known_error": "On compounds with a large volume per atom in our tests, it missed measured formation enthalpies by 0.06 eV per atom and volumes by 1.7% on average. Its competing phases and elements may have used any of our builds. Put on one zero, their energies agreed within 0.13 meV per atom in nine of ten, but about one magnetic run in fifty ended in another state."}}, "run_times": {"relaxation_and_ground_state": ["The learned potential PET-MAD, first guess at the structure, which DFT may not use (5 atoms): 10 s on 4 vCPUs (AMD EPYC).", "r²SCAN+rVV10 single point, 3 runs (5 atoms): from 5 s (75 k-points) to 9 s (375 k-points) on 4 vCPUs (AMD EPYC), summing to 21 s.", "r²SCAN+rVV10 relaxation (5 atoms, 75 k-points, 5 steps): 10 s on 4 vCPUs (AMD EPYC).", "r²SCAN+rVV10 single point with band energies, 2 runs (5 atoms, 75 k-points): 5 s (bands at 7 k-points) and 8 s (bands at 69 k-points) on 4 vCPUs (AMD EPYC).", "r²SCAN+rVV10+SOC single point with band energies (5 atoms, 75 k-points, bands at 9 k-points): 8 s on 4 vCPUs (AMD EPYC).", "Together these used 4.1 vCPU-minutes."]}}